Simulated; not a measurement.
{"formula": "Y2(CN2)3", "space_group": "R-3c", "property": "point defect", "of": {"defect": "Ca on Y's site"}, "method": {"name": "HSE06 supercell at one k-point, with the atoms held where r²SCAN left them after a search in PBEsol, and corrected for its size", "program": "VASP 6.6.1, with our DFT code for the band gap and the permittivities, and pydefect 0.10.1 for the correction", "known_error": "Only two deep acceptors' levels were checked, which were 0.06 and 0.13 eV deeper than measured; it binds localised holes less deeply than our study in r²SCAN, by up to 2 eV in the widest gaps."}, "notes": ["Charges from +1 to −1 were calculated, in a supercell of 66 atoms whose images lie 10.6 Å apart. There, at one mean-value k-point, away from Γ, VASP relaxed seven defect structures with PBEsol, and then, with r²SCAN, the best at each charge that the defect held. A relaxation stops, often at its first step in the second functional, once it is predicted to gain under 4 meV more in the first or 8 meV in the second, and that gain is counted. One that runs out of steps may have up to 50 meV left. The size correction (after Kumagai and Oba) uses a static permittivity of 6.0 to 12.7 by axis.", "Only the nearest neighbours are listed, so longer bonds may be left out.", "The remaining notes are on the crystal's structure and ground state.", "The gap in r²SCAN is typically 20 to 30% too narrow, by our tests."], "caution": "Some of these results are doubtful; see the notes after them.", "values": {"host_band_gap_eV": 5.22, "stable_charges": [0, -1], "further_charges_may_be_stable": true, "transition_levels": [{"charges": "0/-1", "above_valence_band_eV": null, "below_conduction_band_eV": null}]}, "structure": {"cell": {"a": 6.451, "c": 29.738}, "sites": [["Y", "12c", 0, 0, 0.1635], ["C", "18e", 0.2926, 0, 0.25], ["N", "36f", 0.0065, 0.4143, 0.9553]], "relaxed_in": "r²SCAN", "starting_structure": "a calculated one from the Materials Project"}, "ground_state": {"method": "r²SCAN", "program": "our DFT code", "energy_above_hull_meV_per_atom": 7, "magnetic_order": "none"}, "notes_on_the_results": {"notes": ["VASP then ran HSE06 on three of the defect's structures and on the perfect cell, with the atoms held. Those are the states that were stable in r²SCAN or might become so, and the hybrid hasn't tested any other charge. The valence-band top is the perfect cell's highest level, moved by r²SCAN's step from its k-point to the true top, and the gap of 5.2 eV is HSE06's by our DFT code.", "As the Fermi level rises through the gap, the defect's charge goes from 0 to −1. (0/−1) isn't settled: at a charge of 0, the study in r²SCAN, with self-interaction taken out, traps its hole, and the hybrid binds it less than that study does, and by under 0.6 eV if at all, on a structure from that study. It isn't known whether the defect can turn positive.", "Counting from the valence-band top, the study from r²SCAN's energies, in the same gap, has (0/−1) at 1.22 eV. That study's energy at a charge of 0 isn't plain r²SCAN's, whose self-interaction tends to spread a carrier. The trapped hole's energy is taken from its orbital, as calculated in the same structure without that carrier.", "At a charge of −1, it has 6 N at 2.41 to 2.47 Å, where Y had 6 N at 2.34 to 2.39 Å.", "With self-interaction taken out, the study in r²SCAN traps a hole 1.22 eV from the valence-band top, at a charge of 0. Methods can differ by half an eV or more on such a carrier, even on one structure.", "These further numbers aren't settled. A state at a charge of 0 isn't counted, since a carrier is bound less than in r²SCAN with its self-interaction taken out. If it is counted, then by HSE06's own states, at 0 and −1, (0/−1) lies 0.56 eV above the valence-band top.", "No starting structure put a second hole into the first one's distortion, so a state with two may lie lower than any here, which would deepen its level or add one.", "HSE06 often makes so wide a gap too narrow, by a few tenths of an eV or, in the widest, by over 2 eV, so levels may lie further from one edge or both than is given, and one just inside the true gap may be missed.", "The remaining notes are on the crystal's structure and ground state.", "The crystal lies 7 meV per atom above another structure of this formula, one built by analogy with a form of Tm₂C₃N₆, in space group C2/m."]}, "run_times": {"this_property": ["Our DFT code, r²SCAN single point (22 atoms, 36 k-points): 7 s on 4 vCPUs (AMD EPYC).", "Our DFT code, HSE06 single point with band energies (22 atoms, 25 k-points, bands at 4 k-points): 77 s on 16 vCPUs (AMD EPYC).", "Our DFT code, r²SCAN single point with band energies (22 atoms, 64 k-points, bands at 4 k-points): 10 s on 4 vCPUs (AMD EPYC).", "Our DFT code, r²SCAN DFPT Γ-point phonons, permittivity and Born charges with their ground state (22 atoms, 36 k-points, further k-points of its own for the field's response): 47 s on 16 vCPUs (Intel Xeon).", "pydefect, finite-size charge corrections, 14 runs: 2 to 4 s each on 4 vCPUs, summing to 37 s.", "Its runs, timed or not, include those on the perfect crystal, and the semilocal search for the defect's structures."]}}